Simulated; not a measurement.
{"formula": "MgCdSe2", "space_group": "Pmc2_1", "property": "second-order optical susceptibility", "method": {"name": "r²SCAN perturbation theory to third order, for the electrons at low frequency with the ions held, on the structure from r²SCAN+rVV10", "program": "The DFT code, with our own scripts for the figures over directions", "known_error": "In our tests on 17 crystals with gaps over 1.5 eV in r²SCAN, a main entry was typically 15% from the one measured with infrared light and at worst 3 times it, in NaNO₂, and small entries were far rougher."}, "notes": ["The response has local fields but no excitons, and keeps r²SCAN's own gap, which is about 2.2 eV on its k-mesh, though a mesh can miss the band edges.", "d is half of χ⁽²⁾, in Voigt's notation with x, y and z along a, b and c. Symmetry, and Kleinman's at low frequency, gives the entries that aren't listed, and all change sign in the inverted crystal.", "A powder's d is Kurtz and Perry's root mean square over orientations, which ignores phase matching. The largest d is a size, without its sign.", "Miller's ratio is the powder's d over the cube of the mean linear susceptibility.", "The remaining notes are on the crystal's structure and ground state.", "The gap in r²SCAN+rVV10 is typically 20 to 30% too narrow, by our tests."], "values": {"powder_d_pm_per_V": 6.29, "largest_d_with_pump_and_harmonic_polarised_alike_pm_per_V": 11.8, "light_polarised_for_that_d": "along c", "d_pm_per_V": {"d33": -11.8, "d32": 5.91, "d31": 5.42}, "refractive_indices_for_light_polarised": {"along a": 2.262, "along b": 2.253, "along c": 2.273}, "miller_ratio_pm_per_V": 0.09}, "structure": {"cell": {"a": 4.265, "b": 7.364, "c": 6.928}, "sites": [["Mg", "2a", 0, 0.1665, 0], ["Cd", "2b", 0.5, 0.3317, 0.4983], ["Se", "2a", 0, 0.1594, 0.6297], ["Se", "2b", 0.5, 0.3269, 0.1157]], "relaxed_in": "r²SCAN+rVV10", "starting_structure": "a calculated one from the Alexandria database"}, "ground_state": {"method": "r²SCAN+rVV10", "program": "dft", "energy_above_hull_meV_per_atom": 12, "magnetic_order": "none"}, "run_times": {"this_property": ["r²SCAN DFPT Raman tensors and χ⁽²⁾ with their ground state (8 atoms, 72 k-points, 270-point k-mesh for the density and further k-points of its own for the field's response): 5.0 min on 16 vCPUs (Intel Xeon)."]}}